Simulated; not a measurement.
{"formula": "Ti2VC2", "space_group": "C2/m", "property": "magnetic moments under pressure", "method": {"name": "r²SCAN, from cells of slightly less and more volume with the shape and atoms relaxed, at 0 K", "program": "dft", "known_error": "In our tests of r²SCAN on three strongly magnetic metals, the net moment's fall with pressure was within 12% of the measured one in two of them, but three times too small in YFe₂, and in 29 crystals whose d ln m/d ln V was 1 or more, another meta-GGA found no magnetic order in half, and typically differed by a factor of two in the rest."}, "notes": ["The remaining notes are on the crystal's structure and ground state.", "r²SCAN can give a metal moments that are too large, or that the real one lacks, and can choose the wrong order."], "structure": {"cell": {"a": 9.592, "b": 4.34, "c": 5.967, "beta": 111.72}, "sites": [["Ti", "4i", 0.0139, 0, 0.2474], ["Ti", "4i", 0.3329, 0, 0.9169], ["V", "4i", 0.3473, 0, 0.4033], ["C", "4i", 0.1699, 0, 0.0881], ["C", "4i", 0.4958, 0, 0.7401]], "relaxed_in": "r²SCAN", "starting_structure": "a calculated one from the Alexandria database"}, "values": {"log_moment_slope_with_log_volume": 2.56, "hydrostatic_bulk_modulus_GPa": 197}, "ground_state": {"method": "r²SCAN", "program": "dft", "energy_above_hull_meV_per_atom": 73, "magnetic_order": "antiferromagnetic"}, "notes_on_the_results": {"notes": ["With 2% less and more volume (steps of 0.02 in ln V), and the shape and atoms relaxed, in the same magnetic order, the pressure changes by +4.10 and −3.76 GPa, which is a bulk modulus of 197 GPa. Each 1% of volume changes a by 0.34%, b by 0.31% and c by 0.37%, and the angles too.", "The integral of the spin density's size, which is 0.22 μB per atom, changes by −4.96% when squeezed and by +5.28% when stretched, so d ln m/d ln V is 2.56."]}, "run_times": {"this_property": ["r²SCAN relaxation in a fixed cell, 7 runs (20 atoms, 432 k-points, spin-polarised): from 51 s (2 steps) to 73 s (4 steps) on 16 vCPUs (AMD EPYC), summing to 7.1 min."]}}